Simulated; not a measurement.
{"formula": "Na6O(SO4)2", "space_group": "Fm-3m", "property": "quasiparticle band gap", "method": {"name": "G₀W₀ from r²SCAN, without phonons or spin–orbit coupling", "program": "dft", "known_error": "In our tests on 25 oxides such as SnO₂, CaO and LaAlO₃, G₀W₀ from r²SCAN missed 12 measured band gaps by 0.4 eV on average, either way, and lay 0.3 above 13 edges of absorption."}, "notes": ["Excitons absorb light below this gap: by some tens of meV in a covalent semiconductor, by up to several tenths of an eV in an oxide, and by 1 to 4 eV where molecular ions or separate groups, such as NO₂⁻ or VO₄³⁻, hold them.", "The DFT code gives the quasiparticle levels, and our own scripts extrapolate them in plane waves and k-points and interpolate them onto a denser mesh of k-points."], "structure": {"cell": {"a": 9.627}, "sites": [["Na", "24e", 0.2367, 0, 0], ["S", "8c", 0.25, 0.25, 0.25], ["O", "4a", 0, 0, 0], ["O", "32f", 0.3389, 0.3389, 0.3389]], "relaxed_in": "r²SCAN", "starting_structure": "a calculated one from the Materials Project"}, "values": {"band_gap_eV": 6.42, "gap_type": "indirect, but nearly direct", "valence_top_at": "X", "conduction_bottom_at": "Γ", "least_direct_gap_eV": 6.45, "least_direct_gap_at": "Γ", "numerical_error_eV": 0.08, "quasiparticle_weight_at_valence_top": 0.77, "quasiparticle_weight_at_conduction_bottom": 0.88, "gap_between_the_same_states_in_r²SCAN_eV": 3.66, "gap_between_the_same_states_with_bare_exchange_eV": 12.8}, "ground_state": {"method": "r²SCAN", "program": "dft", "energy_above_hull_meV_per_atom": 0, "band_gap_eV": 3.66, "magnetic_order": "none"}, "notes_on_the_results": {"notes": ["Other k-points, in another valley or along a flat band, lie so near an edge in energy that whether the gap is direct is too close to tell. Taken at face value, the valence band is about as high at W as at X.", "On 27 k-points, with the screening and the empty bands cut off at 100 eV, G₀W₀'s gap is an unconverged 5.98 eV. Extrapolating the mesh, from 8 and 27 points, changes that by −0.01 eV. Extrapolating the basis, by runs with harder PAW files and cutoffs of up to 260 eV on a coarser mesh, and by a remainder that is fitted to higher cutoffs in small cells, changes it by +0.46 eV. The numerical error is about ±0.08 eV, mostly from the basis."]}, "run_times": {"this_property": ["G₀W₀@r²SCAN quasiparticle energies with their ground state, 5 runs (17 atoms): from 10 s (4 k-points, 567 bands, 100 eV screening cutoff) to 38 s (4 k-points, 1,134 bands, 165 eV screening cutoff) on 4 vCPUs (Intel Xeon), summing to 97 s.", "G₀W₀@r²SCAN quasiparticle energies with their ground state (17 atoms, 4 k-points, 2,184 bands, 260 eV screening cutoff): 24 s on 16 vCPUs (Intel Xeon).", "r²SCAN single point with band energies (17 atoms, 4×4×4 k-mesh, bands at 3 k-points): 6 s on 4 vCPUs (Intel Xeon).", "Together these used 13 vCPU-minutes."]}}